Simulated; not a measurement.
{"formula": "Y2NiRhB2N2", "space_group": "P-4m2", "property": "Bader charges", "method": {"name": "r²SCAN, with Bader's analysis of the density", "program": "our DFT code", "known_error": "In our tests on over 100 crystals, our DFT code's and VASP's mean charges of an element differed by 0.01 e in the median, and by about 0.3 e at most, in perchlorates, where our DFT code's match a calculation with all the electrons."}, "notes": ["A Bader charge is not an oxidation state: in a salt it's usually smaller, and in an alloy it also counts how the atoms share the space.", "Our own script averages the atoms' charges, and gives any maximum of the density on a bond between two like atoms of a non-metal or metalloid to those atoms.", "Electrons between the atoms, as in an electride, count as an atom's unless the density has a maximum there."], "values": {"mean_charges_e": {"Y": 1.93, "Ni": -0.15, "Rh": -0.65, "B": 0.61, "N": -2.13}, "mean_basin_volumes_Å3": {"Y": 13.1, "Ni": 11.7, "Rh": 16.1, "B": 6.1, "N": 14.7}}, "structure": {"cell": {"a": 3.561, "c": 7.528}, "sites": [["Y", "2g", 0, 0.5, 0.3361], ["Ni", "1a", 0, 0, 0], ["Rh", "1b", 0.5, 0.5, 0], ["B", "2g", 0, 0.5, 0.8411], ["N", "2g", 0, 0.5, 0.645]], "relaxed_in": "r²SCAN", "starting_structure": "a calculated one from the Open Quantum Materials Database"}, "ground_state": {"method": "r²SCAN", "program": "our DFT code", "energy_above_hull_meV_per_atom": 0, "magnetic_order": "none"}, "run_times": {"this_property": ["Our DFT code, r²SCAN single point with Bader charges (8 atoms, 968 k-points): 29 s on 4 vCPUs (AMD EPYC)."]}}